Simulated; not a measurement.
{"material": "amorphous Hf₆₁La₂₉Al₁₀ oxide", "family": "amorphous high-κ oxides", "design": {"base": "Hf", "second": "Al", "second_percent": 10, "third": "La", "third_percent": 29, "fourth": null, "fourth_percent": 0, "nitrogen": 0}, "nominal_atomic_percent": {"Al": 3.57, "Hf": 21.75, "La": 10.34, "O": 64.35}, "method": "One cell of this glass, which learned potentials quenched from the melt and DFT then relaxed. One cell's values scatter about the glass's. Springs kept the hot anions from pairing. So fast a quench leaves more disorder than a real glass has, and the composition may really crystallise or unmix. VASP then calculated the cells in r²SCAN+rVV10 at one k-point, without spin. A cell counts as relaxed if no force is over 0.15 eV/Å. A learned potential proposes how the ions follow a strain or a field, and directions in which it slides are pinned. That can leave one cell's modulus a fifth too high. The moduli are Voigt's averages, an upper bound. Neighbours are counted within 1.32 times the cation's usual distance to its three nearest anions, and their means are over the cations. The mean bond length averages each kind of bond's median. The formation energy is from the elements' crystals and molecules, whose runs had their own cutoff and k-meshes, with no correction. The electrons' responses are plain r²SCAN's. The spectrum is of independent electrons on a finer mesh, with the empty bands raised by HSE06's shift. Tauc's line is fitted where α is 30,000 to 200,000 per cm, and no gap is given where it ends well below the cells' lowest transitions. The index is at 633 nm, from ε∞ in a finite field, with that spectrum's dispersion.", "check_against_measurements": {"summary": "Against measurements on dense films and bulk glasses of oxides and oxynitrides, this method's mean error, and its root-mean-square error in a change, were: density 1% low and 5% (45 cases); Young's modulus 18% low and 21% (29 cases); index 1% high and 3% (34 cases); dielectric constant κ 3% low and 37% (76 cases); Tauc gap 13% low and 23% (31 cases, and 1 with no value). Over amorphous materials of all sorts, they were 1% high and 2% for 50 bond lengths, and 1% high and 13% for 53 coordination numbers. No formation energy or thermal conductivity was compared.", "properties": {"density": {"bar": "met", "least_change_taken_as_resolved": "12%"}, "Young's modulus": {"bar": "missed, with an error in a change of 21% (23% among films), against a bar of 11% and 64% for predicting no change", "least_change_taken_as_resolved": "26%"}, "refractive index": {"bar": "missed, with an error in a change of 4.1% among films, against a bar of 3.5% and 19% for predicting no change", "least_change_taken_as_resolved": "7%"}, "dielectric constant κ": {"bar": "missed, with an error in a change of 37% (45% among films), against a bar of 15% and 90% for predicting no change", "least_change_taken_as_resolved": "57%"}, "Tauc gap": {"bar": "missed, with an error in a change of 23%, against a bar of 9% and 39% for predicting no change", "least_change_taken_as_resolved": "26%"}, "mean bond length": {"bar": "missed, with an error in a change of 2.7% among films, against a bar of 2% and 22% for predicting no change", "least_change_taken_as_resolved": "4%"}, "mean coordination number": {"bar": "missed, with an error in a change of 13% (15% among films), against a bar of 10% and 69% for predicting no change", "least_change_taken_as_resolved": "17%"}}}, "atoms_in_the_cell": {"Al": 4, "Hf": 22, "La": 10, "O": 65}, "density_g_per_cm3": 7.935, "youngs_modulus_gpa": 122.615, "mean_coordination": 6.417, "mean_bond_length_angstrom": 2.215, "formation_energy_ev_per_atom": -3.691, "bulk_modulus_gpa": 101.924, "shear_modulus_gpa": 47.178, "failures": [], "structure_from_the_learned_potential": {"cubic_cell_side_angstrom": 11.1, "positions_angstrom": {"Al": [[7.729, 9.989, 2.077], [4.348, 2.064, 10.507], [0.372, 9.342, 8.315], [7.278, 1.86, 10.133]], "Hf": [[0.026, 7.671, 5.011], [4.889, 1.159, 4.858], [0.27, 6.443, 7.953], [5.44, 10.933, 7.833], [5.517, 7.425, 9.361], [9.821, 3.534, 5.033], [6.58, 1.516, 2.018], [5.171, 3.833, 8.311], [7.514, 4.539, 0.394], [4.145, 10.419, 2.38], [8.084, 6.616, 3.76], [8.079, 1.849, 7.173], [2.884, 6.999, 3.304], [10.244, 3.818, 9.196], [1.443, 2.419, 0.466], [4.555, 3.719, 2.82], [5.928, 7.12, 1.589], [5.719, 8.347, 4.661], [3.14, 5.234, 0.154], [10.479, 0.016, 5.559], [1.642, 1.732, 4.078], [9.834, 1.638, 2.218]], "La": [[2.811, 8.89, 10.427], [8.314, 9.098, 6.991], [2.741, 9.603, 5.811], [7.846, 5.636, 7.198], [2.239, 1.668, 8.117], [9.964, 0.293, 9.931], [0.149, 9.461, 2.051], [2.428, 4.806, 5.771], [11.068, 5.559, 1.826], [8.955, 7.664, 10.59]], "O": [[6.424, 0.931, 6.299], [3.218, 3.381, 1.374], [9.661, 5.832, 8.948], [11.068, 0.813, 0.813], [1.536, 8.631, 3.915], [4.551, 9.303, 8.802], [3.901, 7.687, 5.147], [3.567, 3.475, 7.219], [1.102, 6.085, 3.934], [5.189, 10.33, 4.23], [9.928, 7.089, 6.621], [3.617, 6.653, 9.92], [8.85, 2.25, 9.14], [2.224, 6.625, 1.437], [10.873, 7.627, 0.726], [1.187, 0.857, 5.933], [3.425, 2.672, 4.453], [6.361, 3.578, 1.716], [7.262, 8.524, 2.931], [7.946, 6.127, 1.748], [2.859, 0.08, 3.92], [9.975, 7.228, 3.383], [2.47, 9.923, 1.351], [5.836, 1.502, 0.06], [4.694, 5.559, 1.461], [6.046, 6.469, 3.612], [9.538, 3.427, 2.999], [6.705, 6.261, 10.74], [0.692, 3.35, 5.065], [7.154, 0.522, 8.834], [0.472, 9.423, 6.561], [6.089, 2.464, 3.92], [9.131, 1.705, 5.327], [9.46, 0.194, 7.303], [8.959, 9.713, 0.845], [10.974, 0.54, 3.59], [9.465, 3.62, 7.137], [8.243, 0.461, 2.82], [8.289, 1.825, 0.616], [4.543, 1.338, 2.442], [5.531, 5.779, 8.056], [4.032, 3.774, 10.054], [4.452, 8.323, 2.665], [2.811, 1.288, 10.69], [8.604, 5.108, 4.965], [3.867, 0.397, 6.613], [9.844, 9.183, 8.976], [6.779, 3.439, 7.166], [1.183, 10.669, 9.055], [9.794, 9.409, 4.817], [0.851, 2.596, 2.389], [5.966, 9.378, 6.532], [0.8, 4.557, 8.098], [6.117, 10.585, 1.664], [1.423, 6.863, 6.37], [6.767, 3.587, 9.867], [7.414, 7.478, 5.518], [1.131, 7.901, 8.986], [4.654, 1.59, 8.792], [1.225, 4.417, 0.022], [9.472, 4.356, 11.09], [7.383, 7.794, 8.648], [0.4, 2.285, 9.704], [5.303, 8.337, 0.097], [3.639, 5.204, 3.833]]}}, "structure_relaxed_by_dft": {"cubic_cell_side_angstrom": 11.06, "positions_angstrom": {"Al": [[7.702, 9.935, 2.08], [4.275, 2.173, 10.601], [0.334, 9.319, 8.275], [7.205, 1.859, 10.119]], "Hf": [[0.01, 7.662, 5.014], [4.867, 1.142, 4.857], [0.278, 6.397, 7.926], [5.401, 10.927, 7.862], [5.455, 7.404, 9.291], [9.83, 3.542, 5.036], [6.589, 1.497, 2.041], [5.149, 3.783, 8.248], [7.467, 4.555, 0.388], [4.139, 10.381, 2.391], [8.055, 6.589, 3.721], [8.066, 1.843, 7.141], [2.823, 7.025, 3.275], [10.197, 3.802, 9.171], [1.445, 2.343, 0.452], [4.582, 3.672, 2.78], [5.885, 7.102, 1.562], [5.678, 8.286, 4.649], [3.129, 5.221, 0.112], [10.458, 0.031, 5.553], [1.664, 1.739, 4.107], [9.818, 1.627, 2.224]], "La": [[2.751, 8.885, 10.393], [8.22, 9.119, 6.944], [2.77, 9.532, 5.875], [7.816, 5.626, 7.165], [2.243, 1.709, 8.119], [9.864, 0.3, 9.909], [0.104, 9.4, 2.068], [2.516, 4.849, 5.71], [11.022, 5.519, 1.806], [8.909, 7.637, 10.528]], "O": [[6.44, 0.852, 6.303], [3.396, 3.224, 1.176], [9.617, 5.809, 8.929], [11.037, 0.781, 0.833], [1.531, 8.634, 3.941], [4.47, 9.285, 8.753], [3.857, 7.581, 5.12], [3.602, 3.418, 7.082], [1.066, 6.089, 3.928], [5.192, 10.272, 4.228], [9.891, 7.066, 6.612], [3.554, 6.632, 9.828], [8.77, 2.279, 9.113], [2.238, 6.616, 1.401], [10.837, 7.598, 0.711], [1.2, 0.866, 5.956], [3.449, 2.687, 4.398], [6.424, 3.565, 1.758], [7.21, 8.479, 2.923], [7.924, 6.135, 1.702], [2.903, 0.092, 3.966], [9.928, 7.256, 3.356], [2.447, 9.872, 1.397], [5.785, 1.549, 0.116], [4.739, 5.477, 1.352], [6.015, 6.403, 3.571], [9.583, 3.43, 2.992], [6.674, 6.294, 10.667], [0.742, 3.37, 5.074], [7.142, 0.495, 8.856], [0.47, 9.384, 6.525], [6.102, 2.442, 3.933], [9.119, 1.716, 5.303], [9.44, 0.213, 7.295], [8.917, 9.665, 0.834], [10.961, 0.557, 3.599], [9.455, 3.621, 7.119], [8.246, 0.427, 2.838], [8.276, 1.767, 0.615], [4.557, 1.331, 2.475], [5.49, 5.75, 8.01], [3.886, 3.79, 9.877], [4.438, 8.283, 2.674], [2.798, 1.227, 10.599], [8.604, 5.1, 4.935], [3.861, 0.419, 6.621], [9.765, 9.178, 8.929], [6.77, 3.416, 7.108], [1.175, 10.631, 9.001], [9.73, 9.391, 4.818], [0.941, 2.574, 2.386], [5.855, 9.303, 6.52], [0.823, 4.51, 8.105], [6.105, 10.536, 1.658], [1.433, 6.852, 6.364], [6.683, 3.592, 9.847], [7.385, 7.446, 5.479], [1.07, 7.877, 8.966], [4.681, 1.624, 8.817], [1.238, 4.364, 0.087], [9.427, 4.333, 0.01], [7.327, 7.777, 8.586], [0.366, 2.262, 9.696], [5.176, 8.306, 0.09], [3.57, 5.176, 3.668]]}}, "run_times": ["melt and quench on the learned potential PET-MAD-S 1.6 (with VASP's single points, to correct its pressure), 6 runs (98 to 101 atoms): 5,748 to 10,222 s each on 4 vCPUs (AMD EPYC).", "r²SCAN+rVV10 relaxation in VASP, 6 runs (98 to 101 atoms): 624 to 1,621 s each on 16 vCPUs (AMD EPYC, Intel Xeon).", "r²SCAN response to a field in VASP, 4 runs (101 atoms): 3,114 to 3,673 s each on 16 vCPUs (AMD EPYC).", "r²SCAN+rVV10 force constants in VASP, 4 runs (101 atoms): 984 to 1,281 s each on 16 vCPUs (AMD EPYC).", "r²SCAN+rVV10 elastic constants in VASP, 6 runs (98 to 101 atoms): 1,661 to 3,575 s each on 16 vCPUs (AMD EPYC).", "HSE06 levels in VASP, 4 runs (101 atoms): 334 to 694 s each on 16 vCPUs (AMD EPYC).", "r²SCAN optical spectrum in VASP, 4 runs (101 atoms): 943 to 1,307 s each on 16 vCPUs (AMD EPYC)."]}